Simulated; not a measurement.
{"formula": "Cu3N", "space_group": "Pm-3m", "property": "the optical frequencies, with the atoms that move in each", "method": {"name": "lattice dynamics at Γ, starting from the crystal as relaxed in MS2", "program": "VASP 6.6.1", "run_in": "MS2", "as_run": ["VASP calculated the vibrations at Γ from displacements in MS2, for the relaxed crystal."], "in_general": "The harmonic frequencies at the zone centre of the primitive cell are calculated in the ground state's own method and magnetic order, for a metal or an insulator. They leave out the longitudinal shift, anharmonicity and the rest of the zone, so they can't show that a crystal is stable. Against 15 or more crystals' measurements, r²SCAN's and HSE06's highest frequency was typically 2 or 3% off, more if soft. Our DFT code gives the force constants, or VASP the forces on displaced atoms, from which our own scripts take them. The scripts impose the crystal's symmetry and the acoustic sum rule, and find the modes."}, "notes": ["VASP calculated the vibrations at Γ from displacements in MS2, for the relaxed crystal."], "structure": {"cell": {"a": 3.775}, "sites": [["Cu", "3c", 0, 0.5, 0.5], ["N", "1b", 0.5, 0.5, 0.5]], "relaxed_in": "MS2", "starting_structure": "a measured one from the Crystallography Open Database"}, "values": {"lowest_optical_vibration_at_Γ_in_cm⁻¹": 96, "highest_vibration_at_Γ_without_the_longitudinal_shift_in_cm⁻¹": 678}, "notes_on_the_results": {"notes": ["Optical vibrations at Γ in cm⁻¹, each with the element that has the largest share of its kinetic energy: 96 (×3, 100% Cu), 155 (×3, 89% Cu), 678 (×3, 82% N). In a polar crystal these are the transverse frequencies.", "Each element's frequency in cm⁻¹, if one of its atoms moved in every primitive cell, all in step, with the other atoms held, as a root mean square over sites and directions: Cu 194 and N 617. That leaves out the forces between an atom and its own copies, the nearest 3.8 Å away, so an atom that moved alone could be far faster. The root mean square of all the frequencies at Γ, with the three acoustic ones as zero, is 351 cm⁻¹."]}, "run_times": {"this_calculation": ["VASP, MS2 forces in one displaced cell for Γ phonons, 6 runs (4 atoms, 686 k-points): 47 s to 1.8 min each on 16 vCPUs, summing to 6.6 min."]}}